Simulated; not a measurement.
{"formula": "K2Ni3S4", "space_group": "Fddd", "property": "Seebeck coefficient against doping and temperature", "of": {"carriers": "holes"}, "method": {"name": "Boltzmann equation at a constant relaxation time, on r²SCAN's bands with spin–orbit coupling", "program": "The DFT code and BoltzTraP2 26.3.1", "known_error": "In our tests on 18 doped crystals with gaps under 1 eV in r²SCAN, it missed 76 measured coefficients by 24 μV/K in the median, and nine in ten by under 100. Our checks add no k-points between the lines that a note describes, so a value can occasionally be off by several times what they show, above all where many bands cross near an edge, as in a supercell."}, "notes": ["Each mass is that of one parabolic band with as many holes and the same conductivity or Seebeck coefficient. Those are of the holes alone, and count the undoped crystal's own among them.", "While one sign of carrier conducts, the coefficient depends on how the relaxation time changes with energy, and not on its length. The second set of values has scattering in proportion to the density of states, which in doped crystals missed measurements by more, nearly always falling short, and sometimes had the wrong sign.", "The highest power factor is sought among the dopings of 10¹⁷ to 10²¹ per cm³ that give the coefficient the carriers' own sign, and leave the Fermi level within 0.5 eV of the gap.", "Doping only moves the Fermi level in the static crystal's bands, which is crude at 10²¹ per cm³. Phonon drag and polarons are left out, and whether the crystal can be so doped or so heated isn't calculated."], "caution": "Some of these results are doubtful; see the notes after them.", "values": {"net_doping_per_cm3": [1e+18, 1e+19, 1e+20, 1e+21], "seebeck_coefficient_microvolt_per_K": {"300 K": [690, 491, 293, 101], "600 K": [726, 550, 352, 154], "900 K": [-271, 302, 384, 190]}, "seebeck_coefficient_with_scattering_by_density_of_states_microvolt_per_K": {"300 K": [661, 463, 266, 74], "600 K": [693, 522, 324, 123], "900 K": [-331, 226, 356, 161]}, "seebeck_coefficient_by_axis_microvolt_per_K": {"a": {"300 K": [689, 490, 293, 100], "600 K": [735, 549, 350, 152], "900 K": [-103, 403, 384, 188]}, "b": {"300 K": [691, 493, 295, 102], "600 K": [732, 551, 353, 155], "900 K": [-179, 363, 386, 191]}, "c": {"300 K": [603, 404, 208, 69], "600 K": [-335, 533, 363, 206], "900 K": [null, null, null, 252]}}, "conductivity_over_relaxation_time_1e18_per_ohm_m_s": {"300 K": [0.011, 0.11, 1.1, 9.5], "600 K": [0.007, 0.069, 0.68, 5.7], "900 K": [0.05, 0.057, 0.41, 3.6]}, "conductivity_over_relaxation_time_by_axis_1e18_per_ohm_m_s": {"a": {"300 K": [0.017, 0.17, 1.7, 14], "600 K": [0.01, 0.1, 1.0, 8.4], "900 K": [0.052, 0.077, 0.61, 5.3]}, "b": {"300 K": [0.017, 0.17, 1.7, 14], "600 K": [0.011, 0.1, 1.0, 8.6], "900 K": [0.062, 0.082, 0.62, 5.4]}, "c": {"300 K": [0.00015, 0.0015, 0.013, 0.05], "600 K": [0.00015, 0.00065, 0.0062, 0.048], "900 K": [null, null, 0.0058, 0.041]}}, "undoped_seebeck_coefficient_microvolt_per_K": {"600 K": -400, "900 K": -343}, "undoped_seebeck_coefficient_with_scattering_by_density_of_states_microvolt_per_K": {"600 K": -481, "900 K": -389}, "undoped_seebeck_coefficient_by_axis_microvolt_per_K": {"a": {"600 K": -133, "900 K": -194}, "b": {"600 K": -286, "900 K": -261}, "c": {"600 K": -962, "900 K": null}}, "undoped_conductivity_over_relaxation_time_1e18_per_ohm_m_s": {"600 K": 0.0016, "900 K": 0.054}, "undoped_conductivity_over_relaxation_time_by_axis_1e18_per_ohm_m_s": {"a": {"600 K": 0.0016, "900 K": 0.054}, "b": {"600 K": 0.0021, "900 K": 0.066}, "c": {"600 K": 0.0012, "900 K": null}}, "undoped_carriers_of_each_sign_per_cm3": {"600 K": 6.9e+16, "900 K": 3.1e+18}, "fermi_level_below_the_valence_band_top_eV": {"300 K": [-0.15, -0.09, -0.03, 0.05], "600 K": [-0.36, -0.24, -0.12, 0.01], "900 K": [-0.5, -0.41, -0.24, -0.05]}, "conductivity_mass_in_electron_masses": {"300 K": [2.5, 2.5, 2.5, 3.0], "600 K": [4.1, 4.1, 4.2, 4.9], "900 K": [6.8, 6.8, 6.9, 7.9]}, "seebeck_mass_in_electron_masses": {"300 K": [4.6, 4.6, 4.5, 3.7], "600 K": [3.6, 3.6, 3.6, 3.2], "900 K": [3.2, 3.2, 3.2, 2.9]}, "highest_power_factor_over_relaxation_time_1e10_W_per_m_K2_s": {"300 K": 13, "600 K": 14, "900 K": 13}, "doping_at_that_power_factor_per_cm3": {"300 K": 4e+20, "600 K": 6e+20, "900 K": 9e+20}, "seebeck_coefficient_at_that_power_factor_microvolt_per_K": {"300 K": 180, "600 K": 196, "900 K": 200}, "gap_of_these_bands_eV": 0.97}, "structure": {"origin_choice": 2, "cell": {"a": 5.717, "b": 10.016, "c": 26.219}, "sites": [["K", "16g", 0.125, 0.125, 0.5458], ["Ni", "8a", 0.125, 0.125, 0.125], ["Ni", "16g", 0.125, 0.125, 0.3744], ["S", "32h", 0.121, 0.2912, 0.0699]], "relaxed_in": "r²SCAN", "starting_structure": "a measured one from the Crystallography Open Database"}, "ground_state": {"method": "r²SCAN", "program": "dft", "energy_above_hull_meV_per_atom": 0, "magnetic_order": "none"}, "notes_on_the_results": {"notes": ["The undoped crystal's own electrons and holes change the coefficient by 10 μV/K or more up to 10¹⁸ per cm³ at 600 K and up to 10¹⁹ at 900 K, and the second set's often at heavier doping and lower temperature too. Those values, of which some even have their sign reversed, hang on the gap, and on giving electrons and holes the same relaxation time. r²SCAN usually makes a gap too narrow. HSE06 gives these bands a gap of 2.20 eV.", "The bands have a gap of 0.97 eV, against a gap of 0.97 eV without spin–orbit coupling.", "The sums count the calculated bands' states within 1.2 eV of the band edges, with BoltzTraP2's limit on the Fermi function's argument (fd._FD_XMAX) set to 60. For the second set, our script finds the mean squared velocity at each energy in bins of 0.005 meV, on up to eight randomly shifted k-meshes.", "BoltzTraP2 interpolated the bands from 707 k-points that symmetry leaves distinct, and misses further points near the edges by about 1 meV. The crystal's lattice planes lie up to 13.1 Å apart, so each k-point near a band edge was put on a line of 16 across the zone, at right angles to those planes. As a check, the sums were repeated with lines of half as many, and with a Fourier series that is smoother from one line to the next, each time with other random shifts. That changes the given tables of Seebeck coefficients and conductivities by 5% or less, with a coefficient's size taken as at least 86 μV/K and at most 500. Any that it changes by over 5%, or doesn't give, is null, as is an axis's coefficient wherever its conductivity is. So is any mass or power factor that rests on one, or itself changes by over 10%, or whose best doping isn't settled.", "The undoped values hang on the gap, and the coefficient above all on the assumption that electrons and holes have the same relaxation time. At 600 K they hold only for a perfect crystal, since a real one's defects can outnumber so few carriers. At 300 K so few carriers cross the gap that they aren't given.", "The values without an axis are for grains of all orientations side by side. It can conduct under 5% as well along c as it does at best, so the coefficient there is of little use, and a few carriers of the other sign can set it.", "The remaining notes are on the crystal's structure and ground state.", "At its size, the gap in r²SCAN is typically 20 to 40% too narrow, by our tests, and can be under half the real one."]}, "run_times": {"this_property": ["r²SCAN+SOC single point with band energies, 3 runs (18 atoms, 75 k-points): from 21 s (bands at 19 k-points) to 1.8 min (bands at 160 k-points) on 16 vCPUs, summing to 2.8 min.", "r²SCAN+SOC single point with band energies, 3 runs (18 atoms, 75 k-points): from 1.7 min (bands at 181 k-points) to 3.7 min (bands at 180 k-points) on 16 vCPUs (Intel Xeon), summing to 7.3 min.", "BoltzTraP2, band interpolation and Boltzmann transport, 3 runs (18 atoms, 24 bands): from 16 s to 24 s (both of those: 707 irreducible k-points) on 4 vCPUs (AMD EPYC), summing to 57 s.", "Together these used 2.8 vCPU-hours."]}}